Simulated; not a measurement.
{"formula": "Ir2PdZn8", "space_group": "Cmmm", "property": "Mössbauer parameters", "of": {"nucleus": "193Ir"}, "method": {"name": "r²SCAN", "program": "dft", "known_error": "These runs use's own PAW data, which differ from the ground state's."}, "notes": ["Spin–orbit coupling is left out, which can move the gradients at and beside Ir. In our tests it moved some heavy elements' by next to nothing, and Bi's in Bi₂Se₃ by over half.", "Where the asymmetry is near 1, the signs and Vzz's axis say little."], "values": {"sites": {"Ir": {"isomer_shift_mm_per_s": 0.23, "quadrupole_splitting_mm_per_s": 1.33, "Vzz_1e21_V_per_m2": 7.47, "asymmetry": 0.99}}}, "structure": {"cell": {"a": 7.775, "b": 10.127, "c": 4.144}, "sites": [["Ir", "4i", 0, 0.1258, 0], ["Pd", "2c", 0.5, 0, 0.5], ["Zn", "4h", 0.1685, 0, 0.5], ["Zn", "4j", 0, 0.2542, 0.5], ["Zn", "8p", 0.1666, 0.3651, 0]], "relaxed_in": "r²SCAN", "starting_structure": "a calculated one from the Alexandria database"}, "ground_state": {"method": "r²SCAN", "program": "dft", "energy_above_hull_meV_per_atom": 95, "magnetic_order": "none"}, "notes_on_the_results": {"notes": ["The parameters are for atoms at rest. Velocities are for the γ ray of 73 keV. The splitting has the sign of eQVzz, for the ground level's tabulated quadrupole moment Q of +751 mb (Stone, IAEA, INDC(NDS)-0833, 2021).", "At Ir the asymmetry is so near 1 that the quadrupole splitting and Vzz have no sign.", "By Löwdin's projections in the DFT code, Ir's d orbitals hold 8.57 electrons, and dxy + dx²−y² − (dxz + dyz)/2 − dz² is +0.19, with z along the axis of Vzz. These counts move charge from anions to cations, so they compare only between sites with like neighbours, and to about 0.03 electron. A positive imbalance makes Vzz more positive, but uneven p orbitals, which aren't counted, often outweigh it.", "The isomer shift is against Ir metal, from the density at the nucleus by a straight line that is fitted to the measured shifts of 7 sites. So few sites make the known error itself unsure, and five of them are complex ions, which we calculated in salts of our own choice."]}, "run_times": {"this_property": ["r²SCAN single point with electric field gradients (11 atoms, 1,200 k-points): 2.1 min on 4 vCPUs (Intel Xeon).", "r²SCAN single point with electric field gradients on a coarser k-mesh as a check (11 atoms, 540 k-points): 24 s on 4 vCPUs (Intel Xeon).", "r²SCAN single point (11 atoms, 540 k-points): 87 s on 4 vCPUs (Intel Xeon).", "Together these used 16 vCPU-minutes."]}}